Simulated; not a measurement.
{"material": "MgCd3", "space_group": "P6_3/mmc (194)", "method": "Plane-wave PAW DFT in our DFT code, on a perfect, fully ordered crystal, which may really be disordered, or stable only at another pressure or temperature. The main method, r²SCAN, relaxed it at 0 K within its space group, and searched its primitive cell for a lower electronic or magnetic state. Its Fermi surface is in r²SCAN, PBEsol, LAK (the meta-GGA of Lebeda, Aschebrock and Kümmel), HSE06 and r²SCAN with spin–orbit coupling, all from that structure and any moments, with no further search. Spin–orbit coupling is left out unless it's named. The interpolated bands were cut into sheets at a row of energies, for a thermal mean at 295 K, and Chambers's formula was summed over the electrons' semiclassical orbits on them, without magnetic breakdown. Except in any section on phonons, the scattering isn't calculated. Every state is assumed to have either the same mean free path λ or the same relaxation time, whose size then cancels from the weak-field Hall coefficient. In r²SCAN, PBEsol, LAK, HSE06 and r²SCAN with spin–orbit coupling the sheets are the program's coarser ones, since the run with the usual ones failed. The Hall tensors for assumed scattering in r²SCAN, PBEsol, LAK, HSE06 and r²SCAN with spin–orbit coupling, at 295 K, and any bands' parts of them, come instead from further runs, in which our own code summed the weak-field limit of Chambers's formula over the sheets' triangles, with no orbits. Those sheets were cut at the usual accuracy, though in LAK and r²SCAN with spin–orbit coupling without the program's optional refinement.", "definitions": "The Hall tensor R is that of E = (R B) × J, and is negative for electrons. Its mean is a third of its trace. The Hall density is 1/|eR|, from that mean, and counts the carriers only for a single round pocket. ρλ is the resistivity times an equal path, and its mean is that of the mean conductivity. The Hall mobility is the size of the mean R over the mean resistivity, so in an anisotropic metal it mixes directions. It's left out where the anisotropy is extreme, or puts it above the mobility for every choice of axes. The ballistic conductance is per area of the named plane. x lies along a, y in the plane of a and b, and z at right angles to both.", "tests": "Our tests, as shares of a Hall tensor's largest component (or of 0.5e-10 m³/C, if that is more), for assumed scattering: in the main method, finer meshes and sheets moved about 4,000 metals' tensors at 0 K by a median 0.3%, about one in 100 by over 10%, and the worst by 56%. Our own sum over the triangles stands in for the orbits where the usual sheets failed, where ρλ differs over tenfold between directions, or where the tensors at 0 and 295 K lie very far apart. In PBEsol, VASP with BoltzTraP2 repeated 131 cells of up to 8 atoms within a median 2.5% for equal paths and 5% for equal times, though a tenth were over about 20% off, and the worst 73%. The finer settings moved the mean transverse magnetoresistance at 100 T nm by a median 0.3% of itself and up to 20%, where it's over 0.001%. HSE06's k-mesh is twice as coarse as the others', and neither it nor the phonons' meshes were tested.", "lab_check": "Our Hall coefficients missed their lab check, which was fixed beforehand for equal paths. In 15 nonmagnetic compounds at room temperature, two of them silicides and none an aluminide, the main method's differed from the measured ones by a median 59%, with one sign wrong, and 5 of 14 elements' signs were wrong too. For equal times the compounds' differed by 57%, with no sign wrong. With the phonons' own scattering they differed by 39%, with no sign wrong, in the 14 that gave a value. Most of the measurements are of films or were read off figures, and three doubtful ones were left out. Other studies of three of our worst misses, which we looked for only afterwards, differ from those used by up to tenfold and lie nearer to ours, so these figures may overstate our errors up to twofold.", "series": ["The Cd–Mg system: Hall coefficients"], "doubts": ["Some of these results are doubtful; see the notes after them."], "with_the_phonons'_scattering": "Its phonons weren't calculated, so its stability is unchecked too.", "Hall_coefficient_at_295_K_for_assumed_scattering_1e-10_m3_C": {"r²SCAN": {"equal_mean_free_paths": {"field along a": 1.54, "field along c": 0.974, "mean": 1.35}, "equal_relaxation_times": {"field along a": 1.71, "field along c": 0.574, "mean": 1.33}}, "PBEsol": {"equal_mean_free_paths": {"field along a": 0.809, "field along c": 1.19, "mean": 0.935}, "equal_relaxation_times": {"field along a": 1.3, "field along c": 1.62, "mean": 1.41}}, "LAK": {"equal_mean_free_paths": {"field along a": 1.17, "field along c": -1.17, "mean": 0.389}, "equal_relaxation_times": {"field along a": 1.75, "field along c": -0.398, "mean": 1.04}}, "HSE06": {"equal_mean_free_paths": {"field along a": 1.58, "field along c": 0.406, "mean": 1.19}, "equal_relaxation_times": {"field along a": 1.65, "field along c": 0.291, "mean": 1.2}}, "r²SCAN with spin–orbit coupling": {"equal_mean_free_paths": {"field along a": 1.49, "field along c": 0.781, "mean": 1.25}, "equal_relaxation_times": {"field along a": 1.57, "field along c": 0.329, "mean": 1.16}}}, "its_mean_for_equal_paths": {"sign": "All 5 methods with a value have it positive, though they share that assumption.", "range_across_methods_1e-10_m3_C": 0.961, "as_percent_of_their_mean_size": 94.0}, "from_that_mean": {"r²SCAN": {"sign": "as of holes", "Hall_density_1e22_per_cm3": 4.62, "Hall_density_per_atom": 0.971, "Hall_mobility_for_each_nm_of_path_cm2_V_s": 1.06}, "PBEsol": {"sign": "as of holes", "Hall_density_1e22_per_cm3": 6.68, "Hall_density_per_atom": 1.4, "Hall_mobility_for_each_nm_of_path_cm2_V_s": 0.798}, "LAK": {"sign": "as of holes", "Hall_density_1e22_per_cm3": 16.0, "Hall_density_per_atom": 3.37, "Hall_mobility_for_each_nm_of_path_cm2_V_s": 0.277}, "HSE06": {"sign": "as of holes", "Hall_density_1e22_per_cm3": 5.25, "Hall_density_per_atom": 1.1, "Hall_mobility_for_each_nm_of_path_cm2_V_s": 0.872}, "r²SCAN with spin–orbit coupling": {"sign": "as of holes", "Hall_density_1e22_per_cm3": 4.98, "Hall_density_per_atom": 1.05, "Hall_mobility_for_each_nm_of_path_cm2_V_s": 0.965}}, "by_band_in_r²SCAN_for_equal_paths": {"about": "The bands near the Fermi level, upwards in energy, but for those with next to no part. Two that a screw axis sticks together on a face of the zone count as one.", "bands": [{"percent_of_the_conductivity": 55.8, "part_of_the_mean_Hall_coefficient_1e-10_m3_C": 5.15}, {"percent_of_the_conductivity": 39.3, "part_of_the_mean_Hall_coefficient_1e-10_m3_C": -3.16}, {"percent_of_the_conductivity": 4.9, "part_of_the_mean_Hall_coefficient_1e-10_m3_C": -0.639}]}, "magnetoresistance": {"about": "The rise of the resistivity in a field, in % and to no finer than 0.001, for equal paths. It depends only on the field times the path. A mean is over fields and currents along x, y and z. These values have no lab check.", "transverse_mean": {"r²SCAN": {"100 T nm": 5.3, "1000 T nm": 110.0}, "PBEsol": {"100 T nm": 5.4, "1000 T nm": 110.0}, "LAK": {"100 T nm": 5.2, "1000 T nm": 100.0}, "HSE06": {"100 T nm": 5.4, "1000 T nm": 110.0}, "r²SCAN with spin–orbit coupling": {"100 T nm": 5.2, "1000 T nm": 110.0}}, "longitudinal_mean": {"r²SCAN": {"100 T nm": 2.9, "1000 T nm": 41.0}, "PBEsol": {"100 T nm": 3.1, "1000 T nm": 44.0}, "LAK": {"100 T nm": 2.8, "1000 T nm": 36.0}, "HSE06": {"100 T nm": 2.9, "1000 T nm": 38.0}, "r²SCAN with spin–orbit coupling": {"100 T nm": 2.8, "1000 T nm": 39.0}}, "in_r²SCAN_at_100_T_nm": {"field along x": {"current along x": 2.9, "current along y": 4.9, "current along z": 5.5}, "field along y": {"current along x": 5.0, "current along y": 2.8, "current along z": 5.5}, "field along z": {"current along x": 5.4, "current along y": 5.4, "current along z": 3.1}}}, "Fermi_surface": {"r²SCAN": {"rho_lambda_1e-16_ohm_m2": {"along a": 13.0, "along c": 12.3, "mean": 12.8}, "mean_speed_1e5_m_s": 11.6, "ballistic_conductance_1e15_S_m2": {"(0001)": 0.58, "(10-10)": 0.572, "(11-20)": 0.584, "(10-11)": 0.597}}, "PBEsol": {"rho_lambda_1e-16_ohm_m2": {"along a": 12.0, "along c": 11.2, "mean": 11.7}, "mean_speed_1e5_m_s": 11.4, "ballistic_conductance_1e15_S_m2": {"(0001)": 0.639, "(10-10)": 0.622, "(11-20)": 0.634, "(10-11)": 0.652}}, "LAK": {"rho_lambda_1e-16_ohm_m2": {"along a": 14.3, "along c": 13.5, "mean": 14.0}, "mean_speed_1e5_m_s": 11.6, "ballistic_conductance_1e15_S_m2": {"(0001)": 0.525, "(10-10)": 0.518, "(11-20)": 0.53, "(10-11)": 0.544}}, "HSE06": {"rho_lambda_1e-16_ohm_m2": {"along a": 13.8, "along c": 13.3, "mean": 13.6}, "mean_speed_1e5_m_s": 12.2, "ballistic_conductance_1e15_S_m2": {"(0001)": 0.538, "(10-10)": 0.536, "(11-20)": 0.548, "(10-11)": 0.559}}, "r²SCAN with spin–orbit coupling": {"rho_lambda_1e-16_ohm_m2": {"along a": 13.2, "along c": 12.6, "mean": 13.0}, "mean_speed_1e5_m_s": 11.5, "ballistic_conductance_1e15_S_m2": {"(0001)": 0.567, "(10-10)": 0.563, "(11-20)": 0.574, "(10-11)": 0.587}}}, "at_0_K": {"Hall_coefficient_1e-10_m3_C": {"r²SCAN": {"equal_mean_free_paths": {"field along a": 2.18, "field along c": 1.68, "mean": 2.01}, "equal_relaxation_times": {"field along a": 1.94, "field along c": 0.633, "mean": 1.51}}}, "largest_change_of_a_component_with_finer_meshes_and_sheets_in_r²SCAN": {"equal_mean_free_paths": {"1e-10_m3_C": 0.004, "percent_of_the_largest_component": 0.2}, "equal_relaxation_times": {"1e-10_m3_C": 0.002, "percent_of_the_largest_component": 0.1}}}, "copper_calculated_likewise": {"Hall_coefficient_at_295_K_1e-10_m3_C": {"with_the_phonons'_scattering": {"r²SCAN": -0.399, "PBEsol": -0.389, "RPBE": -0.477}, "equal_mean_free_paths": {"r²SCAN": -0.357, "PBEsol": -0.358, "LAK": -0.35, "HSE06": -0.375}, "equal_relaxation_times": {"r²SCAN": -0.452, "PBEsol": -0.453, "LAK": -0.444, "HSE06": -0.472}}, "transverse_magnetoresistance_at_100_T_nm_percent": {"r²SCAN": 0.027, "PBEsol": 0.027, "LAK": 0.027, "HSE06": 0.028}}, "structure_in_r²SCAN": {"conventional_cell": {"lengths_A": [6.2632, 6.2632, 4.9502], "angles_deg": [90.0, 90.0, 120.0]}, "primitive_vectors_A": [[6.2632, 0.0, 0.0], [-3.1316, 5.4241, 0.0], [0.0, 0.0, 4.9502]], "fractional_sites": [["Mg", 0.3333, 0.6667, 0.25], ["Mg", 0.6667, 0.3333, 0.75], ["Cd", 0.8328, 0.6657, 0.25], ["Cd", 0.3343, 0.1672, 0.25], ["Cd", 0.8328, 0.1672, 0.25], ["Cd", 0.1672, 0.3343, 0.75], ["Cd", 0.6657, 0.8328, 0.75], ["Cd", 0.1672, 0.8328, 0.75]]}, "notes_on_the_results": {"doubts": ["In r²SCAN its bands' parts of the mean Hall coefficient for equal paths nearly cancel, so unequal scattering could change even its sign."]}, "run_times": ["r²SCAN relaxation of the crystal, with a search for lower electronic states, in our DFT code (8 atoms): 49 s on 32 vCPUs (AMD EPYC).", "r²SCAN Fermi sheets at 295 K, with their orbits in a magnetic field, in our DFT code, in which at least one calculation stopped for want of memory: 56 s on 16 vCPUs (AMD EPYC 9755).", "r²SCAN Fermi sheets at 295 K, with their orbits in a magnetic field, in our DFT code (8 atoms): 101 s on 16 vCPUs (AMD EPYC).", "r²SCAN Fermi sheets at 0 K, with their orbits in a magnetic field, in our DFT code, 2 runs (8 atoms): 53 to 176 s each on 16 vCPUs (AMD EPYC, Intel Xeon).", "PBEsol Fermi sheets at 295 K, with their orbits in a magnetic field, in our DFT code, in which at least one calculation stopped for want of memory: 72 s on 16 vCPUs (AMD EPYC 9755).", "PBEsol Fermi sheets at 295 K, with their orbits in a magnetic field, in our DFT code (8 atoms): 147 s on 16 vCPUs (AMD EPYC).", "LAK Fermi sheets at 295 K, with their orbits in a magnetic field, in our DFT code, in which at least one calculation stopped for want of memory: 101 s on 16 vCPUs (Intel Xeon).", "LAK Fermi sheets at 295 K, with their orbits in a magnetic field, in our DFT code (8 atoms): 84 s on 16 vCPUs (Intel Xeon).", "HSE06 Fermi sheets at 295 K, with their orbits in a magnetic field, in our DFT code, in which at least one calculation stopped for want of memory: 119 s on 16 vCPUs (AMD EPYC 9755).", "HSE06 Fermi sheets at 295 K, with their orbits in a magnetic field, in our DFT code (8 atoms): 95 s on 16 vCPUs (Intel Xeon).", "r²SCAN with spin–orbit coupling Fermi sheets at 295 K, with their orbits in a magnetic field, in our DFT code, in which at least one calculation stopped for want of memory: 361 s on 16 vCPUs (Intel Xeon).", "r²SCAN with spin–orbit coupling Fermi sheets at 295 K, with their orbits in a magnetic field, in our DFT code (8 atoms): 96 s on 16 vCPUs (AMD EPYC).", "r²SCAN Fermi sheets at 295 K, for the sum over their triangles, in our DFT code (8 atoms): 505 s on 16 vCPUs (AMD EPYC).", "PBEsol Fermi sheets at 295 K, for the sum over their triangles, in our DFT code, 2 runs (8 atoms): 61 to 653 s each on 16 vCPUs (AMD EPYC, Intel Xeon).", "LAK Fermi sheets at 295 K, for the sum over their triangles, in our DFT code (8 atoms): 36 s on 16 vCPUs (AMD EPYC).", "HSE06 Fermi sheets at 295 K, for the sum over their triangles, in our DFT code, 2 runs (8 atoms): 104 to 1,133 s each on 16 vCPUs (AMD EPYC, Intel Xeon).", "r²SCAN with spin–orbit coupling Fermi sheets at 295 K, for the sum over their triangles, in our DFT code, in which at least one calculation stopped for want of memory: 119 s on 16 vCPUs (Intel Xeon).", "r²SCAN with spin–orbit coupling Fermi sheets at 295 K, for the sum over their triangles, in our DFT code (8 atoms): 184 s on 32 vCPUs (Intel Xeon)."]}